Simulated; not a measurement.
{"formula": "LaSbS2Br2", "space_group": "P2_1/c", "property": "point defect", "of": {"defect": "S vacancy", "site": ["S", "4e", 0.1644, 0.0703, 0.8121]}, "method": {"name": "r²SCAN+rVV10 supercell at one k-point, searched from several starting structures in PBEsol, corrected for its size, and set against HSE06's band edges", "program": "VASP 6.6.1, with our DFT code for the band edges and the permittivity, and pydefect 0.10.1 for the correction", "known_error": "Seven anion vacancies' levels were 0.6 eV from measured ones on average; formation energies were 0.5 eV off for Schottky and Frenkel pairs, nearly all in halides, and a like calculation of neutral oxygen vacancies was 0.8 eV off."}, "notes": ["Charges from +2 to −2 were calculated, in a supercell of 96 atoms whose images lie 12.7 Å apart. There, at one mean-value k-point, away from Γ, VASP relaxed 20 defect structures with PBEsol, and then, with r²SCAN+rVV10, the best at each charge that the defect held. A relaxation stops, often at its first step in the second functional, once it is predicted to gain under 4 meV more in the first or 8 meV in the second, and that gain is counted. One that runs out of steps may have up to 50 meV left. The size correction (after Kumagai and Oba) uses a static permittivity of 9.7 to 13.4 by axis. Of three sites it is on the one that is lowest at a charge of +2, by 0.35 and 0.48 eV in PBEsol. Its other charges were started only there, and on another site its levels may differ. Of the four sites that S has, only three were calculated.", "The remaining notes are on the crystal's structure and ground state.", "The gap in r²SCAN+rVV10 is typically 20 to 30% too narrow, by our tests."], "caution": "Some of these results are doubtful; see the notes after them.", "values": {"host_band_gap_eV": 2.99, "stable_charges": [2, 1, 0], "further_charges_may_be_stable": true, "transition_levels": [{"charges": "+2/+1", "above_valence_band_eV": 1.14, "below_conduction_band_eV": 1.85}, {"charges": "+1/0", "above_valence_band_eV": 1.37, "below_conduction_band_eV": 1.62}], "formation_energy_with_fermi_level_at_valence_band_top_eV": {"+2": -1.1, "+1": 0.03, "0": 1.4}, "formation_energy_with_fermi_level_in_mid_gap_eV": 1.4, "growth_for_these_energies": {"favours_the_defect": "most", "chemical_potentials_from_elements_at_0_K_eV": {"S": -0.59}, "in_equilibrium_with": ["elemental Sb", "solid LaBr₃ from the Materials Project", "solid La₄S₃Br₆ (structure by analogy)"]}, "opposite_growth": {"chemical_potentials_from_elements_at_0_K_eV": {"S": -0.24}, "in_equilibrium_with": ["Br₂ gas at 1000 K and 1 bar", "solid Sb₂S₃ from the Materials Project", "solid La₂SbS₅Br from the Materials Project"], "adds_to_formation_energy_eV": 0.35}, "unpaired_electrons": {"+2": 0, "+1": 1, "0": 0}, "capture_of_a_carrier": {"charge_before": 1, "captures": "electron", "zero_phonon_line_eV": 1.62, "relaxation_energy_eV": 0.75, "mean_phonon_energy_meV": 13, "huang_rhys_factor": 58.5, "classical_barrier_to_nonradiative_capture_eV": 0.26, "emission_peak_if_radiative_eV": 0.87, "emission_width_at_300_K_eV": 0.47}}, "structure": {"cell": {"a": 8.796, "b": 9.226, "c": 17.235, "beta": 104.43}, "sites": [["La", "4e", 0.1125, 0.1307, 0.2354], ["La", "4e", 0.3775, 0.6239, 0.256], ["Sb", "4e", 0.2277, 0.6584, 0.9462], ["Sb", "4e", 0.2328, 0.0464, 0.9569], ["S", "4e", 0.0287, 0.6498, 0.4492], ["S", "4e", 0.1613, 0.6699, 0.8017], ["S", "4e", 0.1644, 0.0703, 0.8121], ["S", "4e", 0.4262, 0.6481, 0.4483], ["Br", "4e", 0.0532, 0.617, 0.1261], ["Br", "4e", 0.3375, 0.5668, 0.6573], ["Br", "4e", 0.3419, 0.1801, 0.6647], ["Br", "4e", 0.4223, 0.1208, 0.3685]], "relaxed_in": "r²SCAN+rVV10", "starting_structure": "a measured one from the Crystallography Open Database"}, "ground_state": {"method": "r²SCAN+rVV10", "program": "our DFT code", "energy_above_hull_meV_per_atom": 0, "magnetic_order": "none"}, "notes_on_the_results": {"notes": ["Aligned by the mean electrostatic potential, HSE06's valence-band top lies 0.31 eV below r²SCAN+rVV10's, and its conduction-band bottom 0.23 eV above r²SCAN+rVV10's, whose gap is 2.46 eV with the supercell's settings. These values leave out spin–orbit coupling, which narrows the ground state's gap by 0.07 eV. Unless it is said below, a deep level stays put while those edges move, so its depth changes by that edge's shift.", "At a charge of +2, its nearest Sb (at first 2.43 Å away) moves about 0.45 Å outwards, and its nearest La (at first 2.93 Å away) moves about 0.25 Å outwards. At a charge of +1, with one unpaired electron and 64% of the atoms' spin on one Sb, its nearest Sb (at first 2.43 Å away) moves about 0.15 Å inwards, and its nearest La (at first 2.93 Å away) moves about 0.2 Å outwards. At a charge of 0, its nearest Sb (at first 2.43 Å away) moves about 0.9 Å inwards, and its nearest La (at first 2.93 Å away) moves about 0.05 Å outwards. At a charge of −2, one Sb atom nearby moves 2.0 Å, into the empty site, and then has 2 S at 2.53 to 2.99 Å.", "At a charge of +1 the defect can capture an electron from the conduction-band bottom, which frees 1.62 eV. The atoms then move, by 9.3 amu^½ Å in mass-weighted distance, and give 0.75 eV to phonons, so the emission peaks at 0.87 eV. Of that relaxation, 0.12 eV is the correction for the cell's size, mostly for the ions' polarisation beyond it. The motion and its forces are only those within the cell. By the forces that set off that motion, the phonons' mean energy is 13 meV, and so the Huang–Rhys factor is 58. That makes the band 0.23 eV wide at half its height in the cold, and 0.47 eV at 300 K. The two states' parabolas cross 0.26 eV up, which is the classical barrier to capture without light. Any error in HSE06's gap passes into these energies. Stiff modes rule the phonons' mean energy, so the Huang–Rhys factor is a lower bound. The electron is taken from its band's edge, though by this method it first traps itself in this crystal, by 0.49 eV, which would lower the zero-phonon line by as much. In our tests in GaN, this method's emission peaks were 0.15 to 0.9 eV too low.", "At a charge of −2, but for the move of the conduction-band bottom to HSE06's, electrons are bound hardly more deeply than in the perfect crystal, if at all, and may lie on the host. So that charge isn't counted. A separate search, for the crystal's doping limits, found this defect lower, with a formation energy at the valence-band top of 3.33 eV at a charge of −1 and 5.90 eV at −2, though perhaps on another site. So a stable charge or a level may be missing or wrong here. Whether a charge more negative than 0 is stable isn't known, since that turns on an energy that this method can't give.", "These numbers aren't settled, and are only for information. With the Fermi level at the valence-band top, the formation energy came out at 4.03 eV at a charge of −1 and 6.48 eV at −2. Counted from the valence-band top, the runs put the level (0/−2) at 2.54 eV.", "Br₂ is taken as no richer than at 1000 K and 1 bar, and all else is at 0 K. With the Fermi level less than 0.55 eV above the valence-band top its energy is below zero, so it would form until it had pushed the Fermi level back.", "The charge +1 is stable by only 0.12 eV, which is within this method's error, so it may not be stable at all. Only the nearest neighbours are listed, so longer bonds may be left out. HSE06 often makes so wide a gap too narrow, by a few tenths of an eV or, in the widest, by over 2 eV, so levels may lie further from one edge or both than is given, and one just inside the true gap may be missed. The edges' error also passes into the formation energies of charged states, and of those with a shallow or localised carrier."]}, "run_times": {"this_property": ["Our DFT code, r²SCAN single point, 2 runs (48 atoms): 24 s (36 k-points) and 37 s (12 k-points) on 16 vCPUs.", "Our DFT code, r²SCAN single point with band energies, 2 runs (48 atoms, 12 k-points): 36 s (bands at 38 k-points) and 37 s (bands at 37 k-points) on 16 vCPUs (AMD EPYC).", "Our DFT code, HSE06 single point with band energies (48 atoms, 4 k-points, bands at 3 k-points): 15 min on 32 vCPUs (Intel Xeon).", "Our DFT code, r²SCAN single point with band energies (48 atoms, 16 k-points, bands at 4 k-points): 39 s on 16 vCPUs (Intel Xeon).", "Our DFT code, r²SCAN DFPT Γ-point phonons, permittivity and Born charges with their ground state (48 atoms, 12 k-points, further k-points of its own for the field's response): 15 min on 16 vCPUs (Intel Xeon).", "pydefect, finite-size charge corrections, 21 runs: 2 to 3 s each on 4 vCPUs, summing to 48 s.", "Its runs, timed or not, include those on the perfect crystal, and any on an element, but not those behind its hull of competing phases."]}}